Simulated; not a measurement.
{"film": "amorphous In–Ga–Zn oxide (In:Ga:Zn = 2:3:1)", "defect": "one added H", "method": "Plane-wave PAW DFT in VASP 6.6.1, with the potentials In_d, Ga_d_GW, Zn, O and H, at 450 eV, in a periodic amorphous cell of about 72 metal atoms, made self-consistent at the one k-point (¼, ¼, ¼). Each run begins with a rough one in PBEsol, which in a charged cell gives a BRMIX warning, as it starts from neutral atoms. Every run is a single point at a structure that r²SCAN relaxed in our DFT code, in a cell that a learned potential had quenched. A defect's structure is a minimum from a search about one site. It needn't be the lowest there, nor its charge the stable one. The cell has one defect for about 100 O, and a uniform background cancels any charge. Its O are matched to the perfect film's by the least movement, which also names any vacant site, and a distance from the defect is from the nearest of that site and its H. r²SCAN and LAK are meta-GGAs, and HSE06 is a screened hybrid. A quadrupole coupling, as NMR sees it, is C_Q = eQV_zz/h, where V_zz is the largest principal value in size of the electric field gradient at the nucleus, with the atoms at rest and no spin. η is that tensor's asymmetry, from 0 to 1, and near 1 the sign of C_Q means little. Q is 2.85783 for ²H, −25.58 for ¹⁷O, 772 for ¹¹⁵In, 107 for ⁷¹Ga and 122 for ⁶⁷Zn, in mb (Pyykkö, Mol. Phys. 116, 1328, 2018), the last good to 8%. The cores are frozen, so their polarisation is left out. The atoms described are any H, any hydroxyl's O, the nearest metal to any H on metal and, where electrons are trapped, the nearby metal or pair of metals whose spheres gain most s electrons in r²SCAN. Beside an H, those must also match the metals that hold the electrons in our DFT code. If that leaves no O or no metal, the most changed one is added, which is that within 4 Å whose 1s level the defect moves most, up or down. In, Ga and Zn count as bonded to O within 2.65, 2.35 and 2.5 Å, and to H within 2.45, 2.2 and 2.25, and H to O within 1.3.", "film's_making": "The film is modelled by 8 cubic, periodic and stoichiometric cells of 174 atoms, with no surface and no hydrogen of their own. A learned potential cooled each from a melt, at 10 K/ps from 1,900 to 700 K, at no pressure. r²SCAN relaxed the cells to zero pressure, though a cube keeps a shear stress of about 1 GPa, and aged them: it put a vacancy (neutral, and +2) or a proton at each O, or a hydride beside each metal atom, relaxed, undid that and relaxed again, and kept any form that was over 0.04 eV lower with no O–O or metal–metal bond. A wider search can still find lower ones. A sputtered or ALD film isn't made so, and its structure may differ.", "known_errors": "Against PySCF's r²SCAN with all electrons in 11 small molecules, the gradients at In, Ga and Zn were on average 10 to 12% too small with the usual potentials, and 2 to 4% with semicore ones, which free the next s and p shells. With either they were about 4% too small at O, and 3% too large at H. In four cells of amorphous InGaZnO₄, semicore potentials raised In's by 10%, Ga's by 9% and Zn's by 4%. No value here is corrected for that. In five defects' cells with the usual potentials, a cutoff of 600 eV or four k-points moved an element's in r²SCAN by under 1% on average. No larger cell was tried, and no second code has repeated a film.", "lab_check": "Against seven measured couplings of Zn, Ga and O in crystalline oxides and hydroxides, r²SCAN's median miss was 20%, which misses our bar of 15%, LAK's 20% and HSE06's 18%. r²SCAN's were 20 to 26% too small at three Ga, 43% at the one Zn, and up to 17% too large at three O. With semicore potentials, which we tried afterwards, its median miss was 18%. We found none at In or H, or in a film.", "series": "Quadrupole couplings: added H atoms in amorphous In–Ga–Zn oxide (In:Ga:Zn = 2:3:1)", "cell": {"name": "cell 3, site 169", "atoms_with_no_defect": "In24 Ga36 Zn12 O102", "side_Å": 12.95, "film's_density_g/cm³": 5.81}, "charge": "+1", "hydrogen_is": "a hydroxyl", "atoms_within_4_Å_of_the_defect_or_described_below,_by_their_numbers_in_this_cell,_xyz_in_Å": "H 174: 0.00 0.00 0.00; O 152: -0.46 0.52 -0.68; O 89: 0.37 -0.52 2.11; O 96: 0.78 -1.87 -1.14; Ga 54: 0.67 2.08 -1.24; In 19: -2.48 -0.29 -0.74; In 23: 0.22 -0.58 -2.69; O 169: 1.34 2.40 0.48; In 9: 1.84 0.99 1.92; O 111: 2.89 -0.17 0.48; O 107: 1.75 0.90 -2.28; O 116: -2.69 0.72 1.19; In 22: 2.18 -2.16 0.49; O 170: -2.10 -2.40 -0.16; Ga 49: -0.45 -3.14 -0.57; O 139: -1.86 -0.70 -2.73; In 16: -1.64 -0.16 2.97; Ga 45: -1.96 2.44 1.57; O 147: -1.14 3.34 0.24; O 140: 0.59 -3.39 0.97; O 160: -0.81 1.90 2.94; O 158: -0.50 2.47 -2.67; In 3: 3.62 0.21 -1.49", "nuclei": [{"nucleus": "²H of atom 174", "is": "a hydroxyl's H", "neighbours_(and_how_many_O_each_metal_has)": "nearest O at 0.972 and 2.21 Å; its O has Ga at 2.01 Å (5 O), In at 2.18 Å (6 O), In at 2.38 Å (6 O)", "C_Q_MHz": {"r²SCAN": 0.276, "LAK": 0.276, "HSE06": 0.277}, "η": {"r²SCAN": 0.09, "LAK": 0.09, "HSE06": 0.09}}, {"nucleus": "¹⁷O of atom 152", "is": "a hydroxyl's O", "neighbours_(and_how_many_O_each_metal_has)": "Ga at 2.01 Å (5 O), In at 2.18 Å (6 O), In at 2.38 Å (6 O); H at 0.972 Å", "from_the_defect_Å": 0.97, "in_the_perfect_film": "Ga at 1.83 Å (4 O), In at 2.07 Å (6 O), In at 2.21 Å (6 O)", "moved_from_there_Å": 0.14, "in_the_perfect_film_in_r²SCAN": {"C_Q_MHz": -4.04, "η": 0.73}, "C_Q_MHz": {"r²SCAN": -6.21, "LAK": -6.52, "HSE06": -6.17}, "η": {"r²SCAN": 0.93, "LAK": 0.84, "HSE06": 0.96}}, {"nucleus": "¹¹⁵In of atom 19", "is": "the most changed metal within 4 Å", "neighbours": "O at 2.12, 2.12, 2.18, 2.19, 2.22 and 2.23 Å; nearest metal Ga at 3.14 Å", "from_the_defect_Å": 2.6, "in_the_perfect_film": "O at 2.07, 2.14, 2.15, 2.21, 2.24 and 2.27 Å; nearest metal Ga at 3.16 Å", "moved_from_there_Å": 0.09, "in_the_perfect_film_in_r²SCAN": {"C_Q_MHz": -78, "η": 0.85}, "C_Q_MHz": {"r²SCAN": 83, "LAK": 83, "HSE06": 89}, "η": {"r²SCAN": 0.93, "LAK": 0.91, "HSE06": 0.88}}], "other_atoms_within_4_Å": {"columns": "the atom (and its neighbours), its distance from the defect in Å, C_Q in MHz in the perfect film in r²SCAN, the same here in r²SCAN, LAK and HSE06, and η here in r²SCAN", "rows": ["O 89 (In2Ga) 2.21 3.58 3.25 3.09 3.37 0.58", "O 96 (In2Ga) 2.33 5.03 5.04 4.66 5.29 0.11", "Ga 54 (5 O, was 4 O) 2.52 -17.4 -23.2 -23.5 -24.2 0.54", "In 23 (6 O) 2.76 -88 155 156 163 0.66", "O 169 (InGa2) 2.79 4.05 4.99 4.66 5.19 0.03", "In 9 (5 O, was 4 O) 2.84 -264 -249 -246 -263 0.98", "O 111 (In3Ga) 2.94 -2.29 -2.52 -2.40 -2.66 0.94", "O 107 (In2GaZn) 3.01 2.32 2.87 2.67 3.05 0.32", "O 116 (In3Ga) 3.03 -2.54 -2.64 -2.50 -2.74 0.25", "In 22 (5 O) 3.10 -197 -194 -192 -206 0.26", "O 170 (InGa2) 3.19 4.96 4.95 4.63 5.16 0.54", "Ga 49 (4 O) 3.22 17.4 14.9 14.9 15.4 0.76", "O 139 (In2Ga) 3.38 4.99 5.26 4.85 5.53 0.45", "In 16 (7 O, was 6 O) 3.39 155 155 155 164 0.84", "Ga 45 (4 O) 3.50 -16.1 -17.0 -17.0 -17.8 0.36", "O 147 (Ga2Zn) 3.54 -4.25 -4.25 -4.09 -4.36 0.86", "O 140 (InGa2) 3.57 6.04 5.99 5.66 6.19 0.19", "O 160 (InGa2) 3.59 -3.13 3.73 3.51 3.88 0.84", "O 158 (InGaZn) 3.67 4.69 3.97 3.77 4.09 0.51", "In 3 (6 O) 3.92 -86 -74 -72 -78 0.94"]}, "run_times": ["r²SCAN ground state, with core levels and field gradients, in VASP, 2 runs (174 to 175 atoms): 639 to 784 s each on 16 vCPUs (AMD EPYC, Intel Xeon).", "LAK ground state, with core levels and field gradients, in VASP (175 atoms): 790 s on 16 vCPUs (AMD EPYC).", "HSE06 ground state, with core levels and field gradients, in VASP (175 atoms): 3,628 s on 16 vCPUs (AMD EPYC)."]}